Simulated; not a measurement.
{"formula": "ZnAlAsSe", "space_group": "R3m", "property": "point defect", "of": {"defect": "As on Se's site"}, "method": {"name": "DD-RSH-CAM supercell at one k-point, with the atoms held where r²SCAN left them after a search in PBEsol, and corrected for its size", "program": "VASP 6.6.1, with our DFT code for the band gap and the permittivities, and pydefect 0.10.1 for the correction", "known_error": "This sort of defect wasn't checked systematically, but donors' levels deeper than 0.1 eV were 0.4 eV from measured ones on average, and anion vacancies' 0.2 eV."}, "notes": ["Charges from +1 to −1 were calculated, in a supercell of 48 atoms whose images lie 10.6 Å apart. There, at one mean-value k-point, away from Γ, VASP relaxed seven defect structures with PBEsol, and then, with r²SCAN, the best at each charge that the defect held. A relaxation stops, often at its first step in the second functional, once it is predicted to gain under 4 meV more in the first or 8 meV in the second, and that gain is counted. One that runs out of steps may have up to 50 meV left. The size correction (after Kumagai and Oba) uses a static permittivity of 10.0.", "The remaining notes are on the crystal's structure and ground state.", "The gap in r²SCAN is typically 20 to 30% too narrow, by our tests."], "caution": "Some of these results are doubtful; see the notes after them.", "structure": {"cell": {"a": 4.011, "c": 19.629}, "sites": [["Zn", "3a", 0, 0, 0], ["Al", "3a", 0, 0, 0.496], ["As", "3a", 0, 0, 0.1234], ["Se", "3a", 0, 0, 0.6205]], "relaxed_in": "r²SCAN", "starting_structure": "a calculated one, made by putting other elements into a structure from the Materials Project or the Crystallography Open Database and relaxing it with the learned potential PET-OMat"}, "values": {"stable_charges": null, "transition_levels": null}, "ground_state": {"method": "r²SCAN", "program": "our DFT code", "energy_above_hull_meV_per_atom": 1, "magnetic_order": "none"}, "notes_on_the_results": {"notes": ["VASP then ran DD-RSH-CAM on three of the defect's structures and on the perfect cell, with the atoms held. Those are the states that were stable in r²SCAN or might become so, and the hybrid hasn't tested any other charge. The valence-band top is the perfect cell's highest level, moved by r²SCAN's step from its k-point to the true top, and the gap of 2.8 eV is DD-RSH-CAM's by our DFT code. DD-RSH-CAM's share of exact exchange falls from 100% at short range to 14% at long range, which is the inverse of the crystal's electronic permittivity, and is half way between at 0.4 Å.", "Its levels in DD-RSH-CAM aren't settled, since at a charge of +1 and 0 a carrier has a wide orbital, which in so small a cell gains up to 0.2 eV too much by exchange with itself.", "Counting from the valence-band top, the study from r²SCAN's energies, in HSE06's gap of 2.4 eV, has (0/−1) at 0.23 eV. That puts (0/−1) 2.18 eV below HSE06's conduction-band bottom.", "These further numbers aren't settled. By DD-RSH-CAM's own states, at +1, 0 and −1, (+1/0) lies 0.14 eV above the valence-band top, and (0/−1) lies 0.51 eV above the valence-band top. The energy of so spread a hole depends on the cell. At its one k-point, the perfect crystal's highest filled level lies 0.16 eV below the valence-band top, and the hole gains up to 0.24 eV by exchange with itself."]}, "run_times": {"this_property": ["Our DFT code, r²SCAN DFPT permittivity and Born charges with their ground state (4 atoms, 196 k-points, further k-points of its own for the field's response): 26 s on 4 vCPUs (Intel Xeon 6975P-C).", "Our DFT code, RPA@r²SCAN dielectric matrix at one q-point with its ground state (4 atoms, 4 k-points, 818 empty bands, 150 eV screening cutoff): 7 s on 4 vCPUs (AMD EPYC).", "Our DFT code, DD-RSH-CAM single point (4 atoms, 108 k-points): 12 s on 16 vCPUs (AMD EPYC).", "Our DFT code, r²SCAN single point (4 atoms, 108 k-points): 3 s on 4 vCPUs (AMD EPYC 9R45).", "Our DFT code, HSE06 single point (4 atoms, 108 k-points): 9 s on 16 vCPUs (AMD EPYC).", "Our DFT code, r²SCAN single point with band energies (4 atoms, 196 k-points, bands at 4 k-points): 8 s on 4 vCPUs (AMD EPYC).", "Our DFT code, r²SCAN DFPT Γ-point phonons, permittivity and Born charges with their ground state (4 atoms, 196 k-points, further k-points of its own for the field's response): 57 s on 4 vCPUs (Intel Xeon 6975P-C).", "pydefect, finite-size charge corrections, 9 runs: 2 to 3 s each on 4 vCPUs (AMD EPYC), summing to 22 s.", "Its runs, timed or not, include those on the perfect crystal, and the semilocal search for the defect's structures."]}}